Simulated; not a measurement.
{"formula": "BaAl4S7", "space_group": "Pmn2_1", "property": "point defect", "of": {"defect": "Ba vacancy"}, "method": {"name": "HSE06 supercell at one k-point, with the atoms held where r²SCAN left them after a search in PBEsol, and corrected for its size", "program": "VASP 6.6.1, with our DFT code for the band gap and the permittivities, and pydefect 0.10.1 for the correction", "known_error": "This sort of defect wasn't checked systematically, but donors' levels deeper than 0.1 eV were 0.3 eV from measured ones on average, and anion vacancies' 0.5 eV; it binds localised holes less deeply than our study in r²SCAN, by up to 2 eV in the widest gaps."}, "notes": ["Charges from +4 to −2 were calculated, in a supercell of 96 atoms whose images lie 12.5 Å apart. There, at one mean-value k-point, away from Γ, VASP relaxed 55 defect structures with PBEsol, and then, with r²SCAN, the best at each charge that the defect held. A relaxation stops, often at its first step in the second functional, once it is predicted to gain under 4 meV more in the first or 8 meV in the second, and that gain is counted. One that runs out of steps may have up to 50 meV left. The size correction (after Kumagai and Oba) uses a static permittivity of 11.4 to 14.5 by axis.", "The remaining notes are on the crystal's structure and ground state.", "The gap in r²SCAN is typically 20 to 30% too narrow, by our tests."], "caution": "Some of these results are doubtful; see the notes after them.", "values": {"stable_charges": null, "transition_levels": null}, "structure": {"cell": {"a": 14.908, "b": 6.253, "c": 5.924}, "sites": [["Ba", "2a", 0, 0.1566, 0], ["Al", "4b", 0.1194, 0.6711, 0.4009], ["Al", "4b", 0.2479, 0.1848, 0.4179], ["S", "2a", 0, 0.856, 0.5152], ["S", "4b", 0.1168, 0.3283, 0.5058], ["S", "4b", 0.1193, 0.6939, 0.0232], ["S", "4b", 0.2511, 0.1672, 0.0286]], "relaxed_in": "r²SCAN", "starting_structure": "a measured one from the Crystallography Open Database"}, "ground_state": {"method": "r²SCAN", "program": "our DFT code", "energy_above_hull_meV_per_atom": 0, "magnetic_order": "none"}, "notes_on_the_results": {"notes": ["VASP then ran HSE06 on five of the defect's structures and on the perfect cell, with the atoms held. Those are the states that were stable in r²SCAN or might become so, and the hybrid hasn't tested any other charge. The valence-band top is the perfect cell's highest level, moved by r²SCAN's step from its k-point to the true top, and the gap of 4.2 eV is HSE06's by our DFT code.", "Its levels in HSE06 aren't settled, since not every run finished soundly.", "Counting from the valence-band top, the study from r²SCAN's energies, in the same gap, has (+2/−1) unsettled at 0.74 eV; (−1/−2) at 1.29 eV. That study's energy at a charge of −1 isn't plain r²SCAN's, whose self-interaction tends to spread a carrier. The trapped hole's energy is taken from its orbital, as calculated in the same structure without that carrier.", "These further numbers aren't settled. By HSE06's own states, at +2, 0, −1 and −2, the metastable (−1/−2) lies 0.84 eV above the valence-band top, and (+2/−2) lies 0.94 eV above the valence-band top."]}, "run_times": {"this_property": ["Our DFT code, r²SCAN single point (24 atoms, 18 k-points): 18 s on 4 vCPUs (AMD EPYC).", "Our DFT code, HSE06 single point with band energies (24 atoms, 12 k-points, bands at 3 k-points): 92 s on 16 vCPUs (AMD EPYC).", "Our DFT code, r²SCAN single point with band energies (24 atoms, 36 k-points, bands at 4 k-points): 26 s on 4 vCPUs (AMD EPYC).", "Our DFT code, r²SCAN DFPT Γ-point phonons, permittivity and Born charges with their ground state (24 atoms, 18 k-points, further k-points of its own for the field's response): 72 s on 16 vCPUs (AMD EPYC).", "Our DFT code, r²SCAN DFPT Γ-point phonons with their ground state (24 atoms, 72 k-points): 2.1 min on 16 vCPUs (AMD EPYC).", "pydefect, finite-size charge corrections, 48 runs: 2 to 7 s each on 4 vCPUs, summing to 2.7 min.", "Its runs, timed or not, include those on the perfect crystal, and the semilocal search for the defect's structures."]}}